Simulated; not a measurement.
{"formula": "Nb2RhS6", "space_group": "C2/m", "property": "one free layer's structure and bands, and the energy to peel it off the crystal", "method": {"name": "r²SCAN+rVV10", "program": "dft", "known_error": "In our tests its exfoliation energies lay within the wide scatter of measurements for three crystals and 35% under the one measurement for a fourth, and of gapless layers only graphene has been compared, whose work function it put 0.3 eV too low."}, "notes": ["The layer's values leave out spin–orbit coupling.", "The shortest contact between the crystal's layers is S–S.", "The layer was relaxed with about 14 Å of vacuum between its images, keeping its symmetry, and wasn't tested for distortions or unstable vibrations. Its cell is converged to about 0.3% by its stress, with any steps made between relaxations in fixed cells.", "The space group and the ground state are the bulk crystal's, as are the sizes of the errors in the later notes, though their warnings about the method hold for the layer too."], "values": {"exfoliation_energy_meV_per_Å2": 23.5, "exfoliation_energy_meV_per_atom": 76, "layer_band_gap_eV": 0.0, "layer_states_at_fermi_level_per_eV_per_atom": 0.21, "layer_work_function_eV": 6.14, "layer_magnetic_order": "none", "layer_thickness_between_outermost_nuclei_Å": 3.66, "layer_strain_when_freed_percent": {"least": -0.3, "greatest": 0.0}, "layer_spacing_in_the_crystal_Å": 5.92, "shortest_contact_between_layers_Å": 3.35}, "structure": {"free_layer": {"layer_group_in_its_standard_setting": "c2/m11", "cell": {"a": 3.216, "b": 9.192, "gamma": 100.07}, "columns": ["element", "x", "y", "height_Å"], "atoms": [["Rh", 0.0, 0.0, 0.0], ["Nb", 0.3505, 0.701, -0.458], ["Nb", 0.6495, 0.299, 0.458], ["S", 0.9214, 0.8428, -1.828], ["S", 0.7569, 0.5138, -1.295], ["S", 0.1062, 0.2123, -1.282], ["S", 0.8938, 0.7877, 1.282], ["S", 0.2431, 0.4862, 1.295], ["S", 0.0786, 0.1572, 1.828]], "relaxed_in": "r²SCAN+rVV10"}, "bulk_crystal": {"cell": {"a": 12.012, "b": 3.215, "c": 9.984, "beta": 116.4}, "sites": [["Rh", "2a", 0, 0, 0], ["Nb", "4i", 0.3168, 0, 0.7091], ["S", "4i", 0.0092, 0, 0.2364], ["S", "4i", 0.2148, 0, 0.1233], ["S", "4i", 0.3399, 0, 0.4605]], "relaxed_in": "r²SCAN+rVV10", "starting_structure": "a calculated one from the Alexandria database"}}, "ground_state": {"method": "r²SCAN+rVV10", "program": "dft", "energy_above_hull_meV_per_atom": 57, "magnetic_order": "none"}, "run_times": {"this_property": ["r²SCAN+rVV10 single point, 13 runs (9 atoms): from 10 s (102 k-points, cell with vacuum) to 28 s (1,122 k-points) on 16 vCPUs (AMD EPYC), summing to 4.3 min.", "r²SCAN+rVV10 relaxation in a fixed cell, 4 runs (9 atoms, 102 k-points, cell with vacuum, 5 steps): 12 to 16 s each on 16 vCPUs (AMD EPYC), summing to 58 s.", "r²SCAN+rVV10 single point with band energies (9 atoms, 102 k-points, bands at 164 k-points, cell with vacuum): 15 s on 16 vCPUs (AMD EPYC).", "Together these used 88 vCPU-minutes."]}}